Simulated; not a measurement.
{"title": "A matched pair for the selective deposition of HfO₂: Hf(NMe₂)₄, with CF₃C₂H₄SH as the inhibitor, on W(110) and on Si₃N₄", "precursor": "Hf(NMe₂)₄ [tetrakis(dimethylamido)hafnium]", "inhibitor": "CF₃C₂H₄SH [3,3,3-trifluoropropanethiol]", "series": ["Selective deposition: Hf(NMe₂)₄ [tetrakis(dimethylamido)hafnium], after each inhibitor, on two surfaces. The first is bare W(110), and the second is amorphous Si₃N₄ with 4.3 NH₂ and 4.3 NH per nm²"], "method": "Plane-wave PAW DFT, on periodic slabs. Learned potentials quenched any glass and proposed the poses and paths, and r²SCAN+rVV10 refined the lowest, so it gives the structures, bond lengths and charges. The other functionals' energies are single points on those structures, with hybrids only where the slab has a gap. A lower pose or path may exist, and only a few sorts of first reaction were searched. On a layer those were up to three sorts at what is left of the surface, and one attack on the inhibitor.", "known_errors": "Such calculations failed our test of whether they predict a measured selectivity. A kinetic rule, which we fixed beforehand, turned their energies into a call of growth on one surface, on the other, or with no selectivity. It was right for 22 of 50 published cases (44%), where always saying “no selectivity” is right for 25. Of the 25 selective cases it got 6 and had 3 backwards, and it called 9 of the other 25 selective. Where all the functionals agreed it was right for 19 of 38. On 24 further cases it got 11, as does that same guess. This tests the slabs, the energies and that rule together, and says nothing of any one energy's accuracy. The simpler comparisons of rates that are given here weren't tested themselves, and neither they nor the methods' agreement should be read as a forecast of whether or where a film grows. Each surface is one small, ideal patch, which is taken to stay as it is. A rate is that of the most reactive site that was found, however scarce, so a face with few such sites can seem as reactive as one with many. Steps, grain boundaries, dirt, later reactions, the precursor's decomposition in the gas and the growth of nuclei are left out, so a ratio of first steps' rates isn't a film's selectivity. This method's transition states missed our check against measurements: r²SCAN+rVV10 put 18 of 19, mostly of small molecules on silicon and metals, lower against the gas than experiments do, and was off by 0.38 eV on average (76% of their mean size, or 3.7 decades in a rate at 250 °C), and rev-vdW-DF2 by 0.30 eV (59%). A second check judged r²SCAN+rVV10's mean errors by pass marks that we fixed beforehand. Its measurements are mostly of small molecules, and its desorptions mostly of weakly bound ones, near 200 K. The 55 free-energy barriers to desorption from metals were 22% off, mostly too high, which passes, but is no better than guessing one value for all (rev-vdW-DF2 was 30% off, mostly too low, and misses). Without Au and Ag r²SCAN+rVV10's error is 32%, which would miss. The 31 on bare oxides and graphite were 18% off, which passes (rev-vdW-DF2 was 29% off, and misses). The 20 prefactors of desorption were 1.5 decades off, mostly too high, which only just passes, but is no better than guessing one value for all. The 16 free-energy barriers to a first reaction on metals were 26% off, mostly too low, which misses (rev-vdW-DF2 was 26% off, mostly too low, and misses). The 14 free-energy barriers to a layer's decomposition on metals were 51% off, mostly too high, which misses, and is no better than guessing one value for all (rev-vdW-DF2 was 50% off, and misses). The worst was four times too high, in a perfect layer that left its fragments no free site, and 3 more layers gave no value. The 10 chances that a precursor reacts at a collision were 4.2 decades off, too high in 8, which misses, and is no better than guessing one value for all (rev-vdW-DF2 was 4.0 decades off, too high in 8, and misses). About half of those references are our estimates from the dose that saturates a face, whereas the calculation is for its best site. The 12 chances that H₂ or CH₄ reacts at a collision with a metal were 1.6 decades off, too high in 12, which passes (rev-vdW-DF2 was 1.0 decades off, too high in 10, and passes). The 43 full layers' densities were 27% off, which misses. On metals the outcome was right for 42 of 43 molecules that react on heating, and 18 of 27 that leave whole, which misses. Another 5 of its slowest cases hadn't ended. No rate was checked for a precursor of Mo, Ru or Hf, on a native oxide, or for any precursor on a layer. The Si₃N₄ slab isn't in its lowest form. The values here count from the slab as it was prepared, unless they say otherwise.", "definitions": "Energies are electronic ones, in eV, with no zero-point term. A binding energy, a top and a reaction energy count from the surface and the molecule apart, and are negative where they lie lower. A reaction's top is its highest saddle, or what stands in for one, and its products may lie higher still. Its barrier is that top above the whole molecule's bound state, as it's given. No barrier was searched between that state and the gas or a path's start, so the desorption barrier is taken as the binding's size. A reaction's values are those of the site where its path was followed, and its product may lie lower at another. A table of the fastest reaction's rates takes each method's own fastest at each temperature. But on a layer each reaction's way in from the gas was followed too, and gives the top where it's the harder step. A layer's loss counts from the intact layer, with any co-reactant apart. It's that of one of the better-held molecules, so a weaker one may go sooner, and the last ones later. A method that has no value for it is given r²SCAN+rVV10's in the fates. Those and the uptakes are a freshly dosed layer's, before any co-reactant. A star marks what is bound to the surface, and ·H a molecule or ligand that has taken up a hydrogen.", "rates": {"about": "Rates are by transition-state theory, from each named method's energies on r²SCAN+rVV10's structures, with a value for each temperature. The spread is the range of the methods' logarithms. rev-vdW-DF2 and optB88-vdW are close kin, so their agreement shows little. Gases are ideal, with their translation, rigid rotation, symmetry number and spin. Calculated vibrations are r²SCAN+rVV10's harmonic ones, of the whole molecule and of the surface's light atoms that it engages. A small imaginary one counts as real, and any under 50 cm⁻¹ is raised to that. Estimated vibrations come from a rule of ours, which turns a gas's rigid motions into soft vibrations and is fitted to calculated ones, so their prefactors are only typical ones. On 919 calculated states, most of them outside that fit, it misses the free energy's thermal part by 12% on average (about 13-fold in a rate at 280 °C), and by far more with bulky ligands, so it's shifted to match a like calculated state where there is one. For a bulky precursor that is bonded or reacting on an insulator's layer, that shift instead comes from fits of ours to how tightly its structure is held, made on about 4,000 calculated states. With each face left out in turn, they miss those states' thermal part by 5% on average (about threefold in a rate at 250 °C). They're less sure in the most crowded states, and at a top that is no saddle. On a conductor's layer the same fits are used, and are less sure, since they were made on insulators. They're corrected there by half of their mean miss on the clean face, for that precursor or else for others. Every site is taken to cover 0.2 nm², to match the calculated one, to ignore its neighbours and to trap each molecule that strikes it while it's empty. Desorption follows from that by detailed balance. “At once” marks a constant over kT/h, about 10¹³ s⁻¹, where this theory fails and no spread is given. A reaction's rate is how fast an unreacted site is converted for good, if that were its only reaction. A product can fall back until its by-product leaves, or until a further step uses it up, which is assumed to take a second. Only the time that a site spends unreacted is counted, so a rate can exceed that step's. A reaction with no barrier, whose product lies below the bound molecule, is taken straight from the gas, with no wait as that molecule, so its rate is an upper limit. A layer's group that leaves as a molecule counts as lost only once it's in the gas. An H atom that splits off an arriving molecule on a metal is assumed not to return. The rate includes the wait for a molecule, so it can't exceed the collisions, and methods that all reach that limit may still differ on the barrier. Tunnelling, other conformers and a weakly bound molecule's free gliding are left out, so the spread isn't the whole error. These are single steps on an ideal face, and not rates of growth.", "celsius": [150, 250, 350], "pressures_Pa": {"precursor": 10, "inhibitor": 100}}, "surfaces": {"W(110)": {"is": "bare W(110)", "work_function_eV": {"r²SCAN+rVV10": 4.99}}, "Si₃N₄": {"is": "amorphous Si₃N₄ with 4.3 NH₂ and 4.3 NH per nm²", "note": "This is one patch of 1.2 nm² of one glass, whose sites differ from each other and from other patches'. Its top has tetrahedra that share an edge, which may be unusually reactive.", "slab's_band_edges_from_the_vacuum_eV": {"r²SCAN+rVV10": {"highest_filled": -4.53, "lowest_empty": -0.76}, "HSE06-D3(BJ)": {"highest_filled": -5.15, "lowest_empty": -0.75}}}}, "precursor_on_the_clean_surfaces": {"W(110)": {"cell": "1.13 nm², 64 atoms before the gas, 3×3 k-points and 510 eV", "whole_molecule": {"held_by": "3 bonds between its Hf and the face's W and 3 bonds between its N and the face's W", "shortest_distances_Å": {"its Hf to the face's W": 2.97, "its N to the face's W": 2.3}, "its_most_stretched_bond": "Hf–N, by 7%", "bader_charge_of_the_bound_molecule_e": -0.37, "binding_energy_eV": {"r²SCAN+rVV10": -4.02, "rev-vdW-DF2": -3.41, "optB88-vdW": -3.36, "spread": "0.66 eV (16%)"}, "vibrations": "calculated", "desorption": {"log10_prefactor_per_second_at_250_C": 23.8, "log10_rate_constant_per_second": {"r²SCAN+rVV10": [-23.7, -14.6, -8.5], "rev-vdW-DF2": [-16.6, -8.8, -3.6], "optB88-vdW": [-15.9, -8.3, -3.2], "spread": [7.8, 6.3, 5.3]}}}, "fastest_reaction_by_r²SCAN+rVV10_at_250_C": {"equation": "Hf(NMe₂)₄ → C₈H₂₃HfN₄* + H*, by C–H scission", "sort": "scission of one of its C–H bonds", "lengths_at_its_top_Å": {"C–H, parting": 1.48}, "bader_charge_of_the_gas's_atoms_at_its_end_e": -1.24, "reaction_energy_eV": {"r²SCAN+rVV10": -4.89, "rev-vdW-DF2": -4.13, "optB88-vdW": -3.96, "spread": "0.93 eV (19%)"}, "vibrations": "calculated", "log10_prefactor_per_second_at_250_C": 13.2}, "other_reactions": [{"equation": "Hf(NMe₂)₄ → Hf(NMe₂)₃* + NMe₂*", "doubts": ["Some of these results are doubtful; see the notes after them."], "r²SCAN+rVV10": {"reaction_energy_eV": -4.24}, "notes_on_the_results": {"doubts": ["At 250 °C its product mostly falls back.", "One of its bonds parts where no saddle was located, so its saddle is that of another stage."]}}]}, "Si₃N₄": {"cell": "1.16 nm², 105 atoms before the gas, 1×1 k-points and 510 eV", "doubts": ["Some of these results are doubtful; see the notes after them."], "whole_molecule": {"held_by": "1 bond between its N and the face's Si and 2 bonds between its Hf and the face's N", "shortest_distances_Å": {"its N to the face's Si": 1.94, "its Hf to the face's N": 2.43}, "its_most_stretched_bond": "Hf–N, by 20%", "bader_charge_of_the_bound_molecule_e": -0.08, "binding_energy_eV": {"r²SCAN+rVV10": -1.25, "rev-vdW-DF2": -0.98, "optB88-vdW": -1.29, "HSE06-D3(BJ)": -1.34, "ωB97M-V": -1.46, "spread": "0.48 eV (38%)"}, "vibrations": "calculated", "desorption": {"log10_prefactor_per_second_at_250_C": 23.6, "log10_rate_constant_per_second": {"r²SCAN+rVV10": [10.5, 13.0, "at once"], "rev-vdW-DF2": ["at once", "at once", "at once"], "optB88-vdW": [9.9, 12.6, "at once"], "HSE06-D3(BJ)": [9.3, 12.1, "at once"], "ωB97M-V": [7.9, 10.9, 13.0]}}}, "fastest_reaction_by_r²SCAN+rVV10_at_250_C": {"equation": "N–H* + Hf(NMe₂)₄ → N–Hf(NMe₂)₃* + HNMe₂", "doubts": ["Some of these results are doubtful; see the notes after them."], "sort": "exchange of its NMe₂ with the face's N–H", "lengths_at_its_top_Å": {"N–H, parting": 1.32, "H–N, forming": 1.27, "Hf–N, forming": 2.56}, "reaction_energy_with_the_by_product_in_the_gas_eV": {"r²SCAN+rVV10": -0.33, "rev-vdW-DF2": -0.21, "optB88-vdW": -0.4, "HSE06-D3(BJ)": -0.52, "ωB97M-V": -0.39, "spread": "0.31 eV (94%)"}, "the_same_with_the_product_settled_to_a_lower_form_which_the_rates_do_not_use_eV": {"r²SCAN+rVV10": -1.11, "rev-vdW-DF2": -0.92, "optB88-vdW": -1.14, "HSE06-D3(BJ)": -1.28, "ωB97M-V": -1.27, "spread": "0.36 eV (32%)"}, "desorption_barrier_of_the_by_product_eV": {"r²SCAN+rVV10": 0.65, "rev-vdW-DF2": 0.51, "optB88-vdW": 0.64, "HSE06-D3(BJ)": 0.53, "ωB97M-V": 0.73, "spread": "0.22 eV (34%)"}, "vibrations": "calculated", "log10_prefactor_per_second_at_250_C": 13.1, "notes_on_the_results": {"doubts": ["A neighbouring proton served, and at the path's end its group hasn't got the reacting group's own in return.", "On its path the molecule comes near its periodic image, so the values include that contact."]}}, "other_reactions": [{"equation": "Hf(NMe₂)₄ → HfC₈H₂₄N₄*, with new covalent bonds, with further changes of bonds", "doubts": ["Some of these results are doubtful; see the notes after them."], "r²SCAN+rVV10": {"reaction_energy_eV": -2.14}, "notes_on_the_results": {"doubts": ["Bonds other than its own changed too, and the energies include that.", "Its reaction energy is that of a lower form of the product, to which no way was calculated."]}}], "notes_on_the_results": {"doubts": ["The bound molecule has a bond far longer than in the gas (Hf–N, by 20%), so it's only loosely called whole."]}}}, "inhibitor_on_the_clean_surfaces": {"W(110)": {"cell": "1.13 nm², 64 atoms before the gas, 3×3 k-points and 570 eV", "whole_molecule": {"held_by": "2 bonds between its S and the face's W", "shortest_distances_Å": {"its S to the face's W": 2.42}, "bader_charge_of_the_bound_molecule_e": -0.23, "binding_energy_eV": {"r²SCAN+rVV10": -2.01, "rev-vdW-DF2": -1.72, "optB88-vdW": -1.67, "spread": "0.34 eV (17%)"}, "vibrations": "calculated", "desorption": {"log10_prefactor_per_second_at_250_C": 18.7, "log10_rate_constant_per_second": {"r²SCAN+rVV10": [-4.2, 0.2, 3.1], "rev-vdW-DF2": [-0.7, 3.0, 5.5], "optB88-vdW": [-0.2, 3.5, 5.9], "spread": [4.0, 3.3, 2.8]}}}, "fastest_reaction_by_r²SCAN+rVV10_at_250_C": {"equation": "CF₃C₂H₄SH → C₃H₄F₃S* + H*, by S–H scission", "doubts": ["Some of these results are doubtful; see the notes after them."], "sort": "scission of its S–H bond", "bader_charge_of_the_gas's_atoms_at_its_end_e": -1.09, "vibrations": "calculated", "notes_on_the_results": {"doubts": ["No barrier was found on the path to its product, so its rate is an upper limit."]}}, "other_reactions": [{"equation": "CF₃C₂H₄SH → C₃H₄F₃S* + H*, by C–H scission", "doubts": ["Some of these results are doubtful; see the notes after them."], "notes_on_the_results": {"doubts": ["Its reaction energy is that of a lower form of the product, to which no way was calculated."]}}]}, "Si₃N₄": {"cell": "1.16 nm², 105 atoms before the gas, 1×1 k-points and 570 eV", "whole_molecule": {"held_by": "1 hydrogen bond between its H and the face's N and 1 hydrogen bond between its S and the face's H", "shortest_distances_Å": {"its H to the face's N": 2.03, "its S to the face's H": 2.59}, "bader_charge_of_the_bound_molecule_e": -0.05, "binding_energy_eV": {"r²SCAN+rVV10": -0.79, "rev-vdW-DF2": -0.72, "optB88-vdW": -0.88, "HSE06-D3(BJ)": -0.86, "ωB97M-V": -0.78, "spread": "0.16 eV (20%)"}, "vibrations": "calculated", "desorption": {"log10_prefactor_per_second_at_250_C": 17.6, "log10_rate_constant_per_second": {"r²SCAN+rVV10": [9.3, 10.9, 12.0], "rev-vdW-DF2": [10.1, 11.6, 12.5], "optB88-vdW": [8.3, 10.1, 11.2], "HSE06-D3(BJ)": [8.4, 10.2, 11.4], "ωB97M-V": [9.5, 11.0, 12.1], "spread": [1.8, 1.5, 1.3]}}}, "fastest_reaction_by_r²SCAN+rVV10_at_250_C": {"equation": "NH₂* + CF₃C₂H₄SH → C₃H₄F₃S* + NH₃", "sort": "condensation of its S–H with the face's N–H group", "lengths_at_its_top_Å": {"S–H, parting": 2.39, "H–N, forming": 1.02, "Si–S, forming": 2.79}, "reaction_energy_with_the_by_product_in_the_gas_eV": {"r²SCAN+rVV10": -0.35, "rev-vdW-DF2": -0.35, "optB88-vdW": -0.44, "HSE06-D3(BJ)": -0.45, "ωB97M-V": -0.36, "spread": "0.10 eV (29%)"}, "desorption_barrier_of_the_by_product_eV": {"r²SCAN+rVV10": 0.54, "rev-vdW-DF2": 0.51, "optB88-vdW": 0.57, "HSE06-D3(BJ)": 0.55, "ωB97M-V": 0.54, "spread": "0.06 eV (11%)"}, "vibrations": "calculated", "log10_prefactor_per_second_at_250_C": 11.7}, "other_reactions": [{"equation": "CF₃C₂H₄SH → C₃H₄F₃S* + H*, by S–H scission, opening one of the face's Si–N bonds", "notes_on_the_results": {"doubts": ["At 250 °C its product mostly falls back."]}}]}}, "inhibitor_layers": {"W(110)": {"form": "a layer of C₃H₄SF₃ from CF₃C₂H₄SH, held by S–W bonds (CF₃C₂H₄SH → C₃H₄SF₃* + ½ H₂)", "doubts": ["Some of these results are doubtful; see the notes after them."], "molecules_in_the_cell": 9, "molecules_per_nm2": 6.1, "height_Å": 7.0, "bonds_to_the_face": {"S–W": {"for_each_molecule": 2.8, "mean_Å": 2.53}}, "share_of_the_face_hidden_from_above": 1.0, "widest_opening_from_above_Å": 0.0, "widest_opening_with_one_missing_Å": 2.8, "energy_of_adding_the_first_eV": {"r²SCAN+rVV10": -2.66, "rev-vdW-DF2": -2.43, "optB88-vdW": -2.4, "spread": "0.26 eV (10%)"}, "loss_by_heat": {"equation": "C₃H₄F₃S* → C₃H₄F₃* + S*", "doubts": ["Some of these results are doubtful; see the notes after them."], "reaction_energy_eV": {"r²SCAN+rVV10": -0.46, "rev-vdW-DF2": -0.43, "optB88-vdW": -0.35, "spread": "0.11 eV (24%)"}, "vibrations": "calculated and estimated", "log10_rate_of_crossing_its_top_per_molecule_per_second": {"r²SCAN+rVV10": [7.4, 8.4, 9.2], "rev-vdW-DF2": [7.4, 8.4, 9.2], "optB88-vdW": [6.8, 8.0, 8.8], "spread": [0.6, 0.4, 0.4]}, "notes_on_the_results": {"doubts": ["By r²SCAN+rVV10 at 250 °C its product mostly falls back, so its rate of crossing is an upper limit on its decomposing by this path.", "In C₃H₄F₃S* → C₃H₄F₃* + S* nothing was followed to the gas. Its products were reached by no joined path, and may still lie far above their lowest places. So the molecule may decompose nearly as fast as it crosses that top.", "Its reaction energy is that of a lower form of the product, to which no way was calculated.", "The layer is crowded, in that its weakest molecule gains 0.9 eV less than a lone one in r²SCAN+rVV10. Any one molecule's loss can relieve that, so a fast loss may only thin the layer.", "The products of C₃H₄F₃S* → C₃H₄F₃* + S* were found at another of the layer's molecules than its top, and are listed with the first one's numbers."]}}, "notes_on_the_results": {"doubts": ["The program warned of the cell with 7 molecules (density in vacuum).", "The program warned of the cell with 9 molecules (density in vacuum).", "The program warned of the cell with 10 molecules (density in vacuum).", "The program warned of the layer with a hole (density in vacuum)."]}}, "Si₃N₄": {"form": "a layer of C₃H₄SF₃ from CF₃C₂H₄SH, held by S–Si bonds, in place of some of the face's NH₂ (CF₃C₂H₄SH + NH₂* → C₃H₄SF₃* + NH₃)", "molecules_in_the_cell": 4, "molecules_per_nm2": 3.4, "height_Å": 4.1, "bonds_to_the_face": {"S–Si": {"for_each_molecule": 1.0, "mean_Å": 2.15}}, "share_of_the_face_hidden_from_above": 0.9, "widest_opening_from_above_Å": 1.9, "widest_opening_with_one_missing_Å": 4.4, "face's_protons_left_in_the_cell": {"N–H": 7}, "energy_of_adding_the_first_eV": {"r²SCAN+rVV10": -0.42, "rev-vdW-DF2": -0.42, "optB88-vdW": -0.51, "HSE06-D3(BJ)": -0.56, "ωB97M-V": -0.43, "spread": "0.14 eV (33%)"}, "loss_by_heat": {"equation": "C₃H₄F₃S* → C₃H₃F₃ + S* + H*", "doubts": ["Some of these results are doubtful; see the notes after them."], "reaction_energy_with_the_by_product_in_the_gas_eV": {"r²SCAN+rVV10": 1.6, "rev-vdW-DF2": 1.46, "optB88-vdW": 1.62, "HSE06-D3(BJ)": 1.61, "ωB97M-V": 1.63, "spread": "0.17 eV (11%)"}, "vibrations": "calculated", "log10_rate_per_molecule_per_second": {"r²SCAN+rVV10": [-9.1, -4.9, -2.0], "rev-vdW-DF2": [-7.7, -3.8, -1.1], "optB88-vdW": [-7.9, -3.9, -1.2], "HSE06-D3(BJ)": [-10.9, -6.4, -3.2], "ωB97M-V": [-13.6, -8.5, -5.0], "spread": [5.9, 4.7, 3.9]}, "notes_on_the_results": {"doubts": ["The layer is crowded, in that its weakest molecule gains 0.5 eV less than a lone one in r²SCAN+rVV10. Any one molecule's loss can relieve that, so a fast loss may only thin the layer."]}}, "notes_on_the_results": {"doubts": ["By r²SCAN+rVV10 this form wouldn't be taken up in 100 s at 100 Pa and then stay for a second, between 100 and 300 °C, so the layer may not form."]}}}, "precursor_on_a_full_layer": {"W(110)": {"note": "These take the layer as given, though r²SCAN+rVV10 doesn't show it to stay at 150 or 250 or 350 °C.", "cell": "1.48 nm², with 183 atoms in the slab and its layer, 2×2 k-points and a cutoff of 570 eV", "whole_molecule": {"held_by": "no bond or hydrogen bond, going by distances", "shortest_distances_Å": {"its H to an inhibitor's F": 2.55}, "height_of_its_Hf_above_the_undisturbed_layer's_highest_heavy_atom_Å": 3.6, "bader_charge_of_the_bound_molecule_e": 0.23, "binding_energy_eV": {"r²SCAN+rVV10": -0.6, "rev-vdW-DF2": -0.51, "optB88-vdW": -0.83, "spread": "0.32 eV (53%)"}, "vibrations": "estimated", "desorption": {"log10_rate_constant_per_second": {"r²SCAN+rVV10": ["at once", "at once", "at once"], "rev-vdW-DF2": ["at once", "at once", "at once"], "optB88-vdW": [10.5, 12.2, "at once"]}}}}, "Si₃N₄": "It wasn't calculated, since this layer isn't shown to stay at any of these temperatures, by any of the methods."}, "precursor_on_a_layer_with_one_molecule_missing": {"W(110)": {"note": "These take the layer as given, though r²SCAN+rVV10 doesn't show it to stay at 150 or 250 or 350 °C.", "cell": "1.48 nm², with 172 atoms in the slab and its layer, 2×2 k-points and a cutoff of 570 eV", "whole_molecule": {"held_by": "no bond or hydrogen bond, going by distances", "shortest_distances_Å": {"its H to an inhibitor's F": 2.44}, "height_of_its_Hf_above_the_undisturbed_layer's_highest_heavy_atom_Å": 3.0, "bader_charge_of_the_bound_molecule_e": 0.2, "binding_energy_eV": {"r²SCAN+rVV10": -0.63, "rev-vdW-DF2": -0.49, "optB88-vdW": -0.83, "spread": "0.34 eV (54%)"}, "vibrations": "estimated", "desorption": {"log10_rate_constant_per_second": {"r²SCAN+rVV10": [12.9, "at once", "at once"], "rev-vdW-DF2": ["at once", "at once", "at once"], "optB88-vdW": [10.6, 12.2, "at once"]}}}, "fastest_reaction_by_r²SCAN+rVV10_at_250_C": {"equation": "Hf(NMe₂)₄ → C₈H₂₃HfN₄* + H*, by C–H scission", "doubts": ["Some of these results are doubtful; see the notes after them."], "sort": "scission of one of its C–H bonds", "lengths_at_its_top_Å": {"C–H, parting": 1.66}, "reaction_energy_eV": {"r²SCAN+rVV10": 0.24, "rev-vdW-DF2": 0.63, "optB88-vdW": 0.01, "spread": "0.62 eV (258%)"}, "vibrations": "estimated", "log10_prefactor_per_second_at_250_C": 9.2, "notes_on_the_results": {"doubts": ["Its saddle wasn't followed down to the reactants and the products.", "The search met a form of the layer that lies 0.39 eV below the one that it was given, and its energies count from that.", "The search took the layer to a still lower form. Relaxed alone in r²SCAN+rVV10, it lies 0.12 eV lower for the reaction's top, and that energy counts from it. No barrier to the layer's change was calculated."]}}, "notes_on_the_results": {"doubts": ["The search met a form of the layer that lies 0.39 eV below the one that it was given, and its energies count from that."]}}, "Si₃N₄": "It wasn't calculated, since this layer isn't shown to stay at any of these temperatures, by any of the methods."}, "comparison": {"about": "These are calculated steps on ideal slabs, and no forecast of whether or where a film grows, even where the methods agree. A rule that we built on such steps called 22 of 50 published cases of selective deposition rightly (44%), where always saying “no selectivity” gets 25. What follows comes from the same states as the rates above. The precursor's uptake is how often an empty site gains it for at least a second. Where the bound molecule stays that long, every collision is assumed to count, less any that a calculated saddle before that state turns back. Otherwise it's the collisions times the chance of its likeliest reaction that leaves its central atom there. It has a range where a product can fall back or carry that atom off, or where the whole molecule, if it ignored its neighbours, would fill most sites but leaves within a second, as the further step that uses that state up takes a second or no time. Where r²SCAN+rVV10 has a by-product leave within that second, its calculated exit is the further step, and gives no range. By our own criterion the inhibitor stays where a lone molecule takes the layer's form within 100 s at 100 Pa, and then can't return to the gas within a second. A form that loses an H to a metal, or an acidic one to a bare metallic nitride's N or a metal's adsorbed O (whose hop to the metal is assumed), stays instead unless it's over 0.2 eV uphill in free energy, with that H adsorbed or gone as H₂ at 0.1 Pa, and always where we lack the H's energy. The layer is then taken to be complete, unless heat removes one of its molecules, or takes one over the top of a scission on a metal (other than a β hydrogen's), within a second, which may only thin it, and the precursor then has no rate. Nor has it where a form that wouldn't last crosses such a top, or loses one of two fragments other than H, sooner than it returns to the gas. Otherwise, where no form stays the surface is taken to be clean, though a few molecules may still break there, and where only another form does, whose layer wasn't calculated, the precursor has no rate. A layer is full by our own cut-off on what a further molecule gains, and a missing molecule's site is as it was before the inhibitor came. Further bonds, cross-links and reactions of a molecule's leftover ligands are left out, and only a few sorts of loss were searched. A form that has given off a by-product is assumed not to return, though on a hydroxylated oxide it might, by taking a neighbouring OH's proton.", "the_inhibitor's_fate": {"W(110)": {"r²SCAN+rVV10": ["thins or decomposes", "thins or decomposes", "thins or decomposes"], "rev-vdW-DF2": ["thins or decomposes", "thins or decomposes", "thins or decomposes"], "optB88-vdW": ["thins or decomposes", "thins or decomposes", "thins or decomposes"]}, "Si₃N₄": {"r²SCAN+rVV10": ["reacts too slowly to stay", "reacts too slowly to stay", "reacts too slowly to stay"], "rev-vdW-DF2": ["reacts too slowly to stay", "reacts too slowly to stay", "reacts too slowly to stay"], "optB88-vdW": ["reacts too slowly to stay", "reacts too slowly to stay", "reacts too slowly to stay"], "HSE06-D3(BJ)": ["reacts too slowly to stay", "reacts too slowly to stay", "reacts too slowly to stay"], "ωB97M-V": ["reacts too slowly to stay", "reacts too slowly to stay", "reacts too slowly to stay"]}}, "log10_of_the_precursor's_uptake_on_W(110)_over_that_on_Si₃N₄": {"without the inhibitor": {"r²SCAN+rVV10": [0.8, 2.3, 3.5], "rev-vdW-DF2": [3.5, 4.9, 5.8], "optB88-vdW": [0.3, 1.9, 3.3], "spread": [3.2, 3.0, 2.5]}}, "at_250_C": {"the inhibitor": "By r²SCAN+rVV10, on W(110) the inhibitor thins or decomposes, and on Si₃N₄ it reacts too slowly to stay. On W(110) heat breaks up a better-held molecule of the layer in very roughly 10^-8 s (C₃H₄F₃S* → C₃H₄F₃* + S*, -0.5 eV), though its fragments may rejoin. What that leaves can differ from the calculated gap. On Si₃N₄ the inhibitor would react in about 10^3.6 s, so a longer dose or a slightly lower barrier would leave some of it.", "without the inhibitor": "By r²SCAN+rVV10, on W(110) the precursor binds by 4.0 eV and stays, and is assumed to be taken up at every collision, which is an upper limit, as any barrier on its way in is left out. On Si₃N₄ the precursor is taken up by reacting (N–H* + Hf(NMe₂)₄ → N–Hf(NMe₂)₃* + HNMe₂), at about 10^2 s⁻¹. Its calculated uptake is at least tenfold faster on W(110) by all 3 methods. It's over 1 s⁻¹ on both by r²SCAN+rVV10 and optB88-vdW."}}, "run_times": {"about": "Measured hours of all the calculations that this pair draws on, most of which other records share. A card is a GPU.", "programs": ["dft", "dft", "PET-MAD-S 1.6.0", "dft-python", "simple-dftd3 1.7"], "r²SCAN+rVV10": {"core_hours": 1456.49}, "rev-vdW-DF2": {"core_hours": 268.0}, "optB88-vdW": {"core_hours": 242.65}, "HSE06-D3(BJ)": {"core_hours": 26.86, "card_hours": 0.06}, "ωB97M-V": {"core_hours": 69.46, "card_hours": 0.1}, "searches, and other runs": {"core_hours": 728.72, "card_hours": 0.2}}}